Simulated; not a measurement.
{"formula": "MgHgZn2S4", "space_group": "I-42m", "property": "point defect", "of": {"defect": "interstitial H"}, "method": {"name": "r²SCAN supercell at one k-point, searched from several starting structures in PBEsol, corrected for its size, and set against HSE06's band edges", "program": "VASP 6.6.1, with our DFT code for the band edges and the permittivity, and pydefect 0.10.1 for the correction", "known_error": "Hydrogen's levels were 0.07 eV from measured ones on average in eight semiconductors; formation energies were 0.5 eV off for Schottky and Frenkel pairs, nearly all in halides, and a like calculation of neutral oxygen vacancies was 0.8 eV off."}, "notes": ["Charges from +1 to −1 were calculated, in a supercell of 48 atoms whose images lie 10.4 Å apart. There, at one mean-value k-point, away from Γ, VASP relaxed ten defect structures with PBEsol, and then, with r²SCAN, the best at each charge that the defect held. A relaxation stops, often at its first step in the second functional, once it is predicted to gain under 4 meV more in the first or 8 meV in the second, and that gain is counted. One that runs out of steps may have up to 50 meV left. The size correction (after Kumagai and Oba) uses a static permittivity of 9.9.", "Only its likeliest places were calculated, so a lower one may have been missed. Only the nearest neighbours are listed, so longer bonds may be left out. HSE06 often makes so wide a gap too narrow, by a few tenths of an eV or, in the widest, by over 2 eV, so levels may lie further from one edge or both than is given, and one just inside the true gap may be missed. The edges' error also passes into the formation energies of charged states, and of those with a shallow or localised carrier.", "The remaining notes are on the crystal's structure and ground state.", "The gap in r²SCAN is typically 20 to 30% too narrow, by our tests."], "caution": "Some of these results are doubtful; see the notes after them.", "structure": {"cell": {"a": 5.544, "c": 11.337}, "sites": [["Mg", "2a", 0, 0, 0], ["Hg", "2b", 0, 0, 0.5], ["Zn", "4d", 0, 0.5, 0.25], ["S", "8i", 0.2406, 0.2406, 0.1358]], "relaxed_in": "r²SCAN", "starting_structure": "a calculated one from the Alexandria database"}, "values": {"host_band_gap_eV": 2.68, "stable_charges": [1, -1], "further_charges_may_be_stable": true, "transition_levels": [{"charges": "+1/-1", "above_valence_band_eV": 2.24, "below_conduction_band_eV": 0.44}], "formation_energy_with_fermi_level_at_valence_band_top_eV": {"+1": -0.07, "-1": 4.41}, "formation_energy_with_fermi_level_in_mid_gap_eV": 1.27, "growth_for_these_energies": {"favours_the_defect": "most", "chemical_potentials_from_elements_at_0_K_eV": {"H": -0.71}, "in_equilibrium_with": ["H₂ gas at 1000 K and 1 bar"]}}, "ground_state": {"method": "r²SCAN", "program": "our DFT code", "energy_above_hull_meV_per_atom": 31, "magnetic_order": "none"}, "notes_on_the_results": {"notes": ["Aligned by the mean electrostatic potential, HSE06's valence-band top lies 0.42 eV below r²SCAN's, and its conduction-band bottom 0.19 eV above r²SCAN's, whose gap is 2.07 eV with the supercell's settings. These values leave out spin–orbit coupling, which hardly changes the ground state's gap. Unless it is said below, a deep level stays put while those edges move, so its depth changes by that edge's shift.", "The level (+1/−1) takes more than one electron at once, but there the charge 0 lies 0.06 eV higher with its electron self-trapped (and its self-interaction taken out), so near that a negative U isn't shown.", "At a charge of +1, it has 1 S at 1.36 Å, and one Hg atom has moved 0.7 Å away from it. At a charge of −1, it has 1 Zn at 1.67 Å and 1 Mg at 1.94 Å, and one Zn atom has moved 0.8 Å towards it.", "The following capture's numbers are only for information, and aren't settled, since one of its two states is never stable. At a charge of 0 the defect can capture a hole from the valence-band top, which frees 2.30 eV. The atoms then move, by 6.0 amu^½ Å in mass-weighted distance, and give 0.80 eV to phonons, so the emission peaks at 1.50 eV. Of that relaxation, 0.15 eV is the correction for the cell's size, mostly for the ions' polarisation beyond it. The motion and its forces are only those within the cell. By the forces that set off that motion, the phonons' mean energy is 76 meV, and so the Huang–Rhys factor is 11. That makes the band 0.58 eV wide at half its height in the cold, and 0.61 eV at 300 K. The two states' parabolas cross 0.70 eV up, which is the classical barrier to capture without light. Any error in HSE06's gap passes into these energies. This capture is at the level (+1/0), 2.30 eV above the valence-band top and 0.38 eV below the conduction-band bottom. That isn't among the levels above, since the state at a charge of 0 misses being stable by 0.06 eV where it comes nearest. In that state the electron traps itself. 36% of its orbital is on one Hg, with 51% in all on four S nearby. The Hg's 3 bonds to S, of 2.46 to 2.49 Å, lengthen by between 0.15 and 0.19 Å. The Hg moves 0.46 Å relative to those neighbours.", "With the Fermi level at the valence-band top, the formation energy is 2.23 eV at a charge of 0. By these runs that charge is never stable.", "H₂ is taken as no richer than at 1000 K and 1 bar, and all else is at 0 K. Steam and hydrogen's other gaseous compounds are counted only as solids at 0 K, so in a crystal that hydrogen reduces easily the true formation energy is higher. With the Fermi level less than 0.07 eV above the valence-band top its energy is below zero, so it would form until it had pushed the Fermi level back."]}, "run_times": {"this_property": ["Our DFT code, r²SCAN single point (8 atoms, 75 k-points): 6 s on 4 vCPUs (AMD EPYC).", "Our DFT code, HSE06 single point (8 atoms, 75 k-points): 24 s on 16 vCPUs (AMD EPYC).", "Our DFT code, r²SCAN single point with band energies (8 atoms, 147 k-points, bands at 4 k-points): 8 s on 4 vCPUs (AMD EPYC).", "Our DFT code, r²SCAN DFPT Γ-point phonons, permittivity and Born charges with their ground state (8 atoms, 5×5×5 k-mesh, further k-points of its own for the field's response): 35 s on 16 vCPUs (AMD EPYC).", "pydefect, finite-size charge corrections, 14 runs: 2 to 3 s each on 4 vCPUs (AMD EPYC), summing to 39 s.", "Its runs, timed or not, include those on the perfect crystal, and any on an element, but not those behind its hull of competing phases."]}}